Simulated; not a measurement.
{"formula": "V6Cr5Fe", "space_group": "Immm", "property": "plasma frequency and Fermi velocity", "method": {"name": "r²SCAN", "program": "The DFT code and BoltzTraP2 26.3.1", "known_error": "In our tests on 28 metals, its plasma frequencies missed the measured ones by 13% in the median and were mostly too high, most of all in the magnets Fe and FeSn, at 1.7 and 2.6 times the measured."}, "notes": ["BoltzTraP2 interpolated the bands from 1634 irreducible k-points. The sums over the Fermi surface are at 300 K, without spin–orbit coupling. The plasma frequency is Drude's, unscreened. All electrons are taken to have one mean free path λ, which isn't calculated. Correlations that make electrons heavier are left out.", "These are the figures of the magnetic order that is given, and can change much with that order.", "The remaining notes are on the crystal's structure and ground state.", "r²SCAN puts the magnetic metals Cr, Fe and Co too low in energy beside many of their compounds, so one that has been made can seem unstable, most of all where that element is among its competing phases.", "r²SCAN can give a metal moments that are too large, or that the real one lacks, and can choose the wrong order."], "values": {"plasma_frequency_eV": 4.91, "rms_fermi_velocity_1e5_m_per_s": 3.96, "resistivity_times_mean_free_path_1e-16_ohm_m2": 9.09, "lowest_plasma_frequency_eV": 4.55, "highest_plasma_frequency_eV": 5.43, "resistivity_times_mean_free_path_along_best_axis_1e-16_ohm_m2": 7.63, "resistivity_times_mean_free_path_along_worst_axis_1e-16_ohm_m2": 10.2, "spin_polarisation_of_current_percent": -27}, "structure": {"cell": {"a": 4.158, "b": 5.872, "c": 12.423}, "sites": [["V", "4g", 0, 0.2497, 0], ["V", "8l", 0, 0.2503, 0.3332], ["Cr", "2b", 0, 0.5, 0.5], ["Cr", "4i", 0, 0, 0.1665], ["Cr", "4j", 0.5, 0, 0.3343], ["Fe", "2c", 0.5, 0.5, 0]], "relaxed_in": "r²SCAN", "starting_structure": "a calculated one from the Alexandria database"}, "ground_state": {"method": "r²SCAN", "program": "dft", "energy_above_hull_meV_per_atom": 12, "magnetic_order": "ferrimagnetic"}, "notes_on_the_results": {"notes": ["The plasma frequency is 5.43 eV along b, 4.73 along a and 4.55 along c, with a root mean square of 4.91.", "The resistivity times λ is 7.63 × 10⁻¹⁶ Ω m² along b, 9.95 along a and 10.2 along c, with a harmonic mean of 9.09.", "The mean plasma frequency is 2.96 eV for the majority spin and 3.92 eV for the minority spin, which add in squares. In these sums the two spins have 0.12 and 0.62 states per eV and atom, with root-mean-square velocities of 5.88 and 3.46 × 10⁵ m/s. With one relaxation time, the current's spin polarisation is 27%, in favour of the minority spin."]}, "run_times": {"this_property": ["r²SCAN single point with band energies, 10 runs (12 atoms, 560 k-points, spin-polarised): from 24 s (bands at 93 k-points) to 54 s (bands at 545 k-points) on 16 vCPUs, summing to 6.8 min.", "BoltzTraP2, band interpolation and Boltzmann transport, 4 runs (12 atoms): from 11 s (22 bands, 93 irreducible k-points) to 32 s (23 bands, 1,634 irreducible k-points) on 4 vCPUs (AMD EPYC), summing to 70 s.", "Together these used 1.9 vCPU-hours."]}}